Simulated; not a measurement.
{"formula": "Ba2BiSbO6", "space_group": "Fm-3m", "property": "electronic permittivity and Born charges", "method": {"name": "HSE06 perturbation theory, with the ions held, on the structure from r²SCAN", "program": "dft", "known_error": "In our tests of HSE06 on 19 crystals without moments, the electronic permittivity was typically 2% from the measured one, and at worst 35% too low."}, "notes": ["The indices and the reflectance, at normal incidence, hold well below the gap and above the vibrations, and the polarisability is by Clausius and Mossotti's relation.", "Tensors have x along a and y in the plane of a and b, and a Born tensor is that of the atom at its site's listed position, with a row for each direction of the field.", "The values leave out spin–orbit coupling.", "The remaining notes are on the crystal's structure and ground state.", "A measured crystal that otherwise matches it is reported with a distortion to a lower symmetry, which the calculated one lacks.", "A real form can lie above another if it is made at high pressure or temperature. DFT can also misrank two forms, as r²SCAN puts rutile above anatase, and hcp Co above bcc.", "With spin–orbit coupling a gap in r²SCAN is usually too narrow, so it needn't be nearer the real one than the gap without."], "caution": "Some of these results are doubtful; see the notes after them.", "structure": {"cell": {"a": 8.578}, "sites": [["Ba", "8c", 0.25, 0.25, 0.25], ["Bi", "4a", 0, 0, 0], ["Sb", "4b", 0.5, 0.5, 0.5], ["O", "24e", 0.2678, 0, 0]], "relaxed_in": "r²SCAN", "starting_structure": "a calculated one from the Materials Project"}, "values": {"electronic_permittivity": 4.62, "refractive_index": 2.15, "principal_refractive_indices": [2.15, 2.15, 2.15], "birefringence": 0.0, "reflectance_below_the_gap": 0.133, "electronic_polarisability_Å3_per_formula_unit": 20.6, "electronic_permittivity_tensor": [[4.62, 0, 0], [0, 4.62, 0], [0, 0, 4.62]], "born_charges_e": [{"site": "Ba", "mean": 2.78}, {"site": "Bi", "mean": 4.88}, {"site": "Sb", "mean": 5.83}, {"site": "O", "mean": -2.71, "tensor": [[-4.36, 0, 0], [0, -1.88, 0], [0, 0, -1.88]]}]}, "ground_state": {"method": "r²SCAN", "program": "dft", "energy_above_hull_meV_per_atom": 7, "magnetic_order": "none"}, "notes_on_the_results": {"notes": ["The structure's stability wasn't tested in HSE06. In r²SCAN a vibration at Γ is imaginary, at 104i cm⁻¹.", "The remaining notes are on the crystal's structure and ground state.", "The crystal lies 7 meV per atom above another structure of this formula, a measured one (COD 2100574) in space group R-3.", "Without spin–orbit coupling, a wide gap in r²SCAN of an oxide of Bi is typically within about 10% of the measured edge of absorption."]}, "run_times": {"this_property": ["HSE06 single point (10 atoms, 16 k-points): 9 s on 16 vCPUs (AMD EPYC).", "HSE06 DFPT permittivity and Born charges with their ground state (10 atoms, 16 k-points, 144-point k-mesh for the field's response in a reduced basis, 384-point k-mesh for the sum of the electric susceptibility, 2×2×2 k-mesh for the exact exchange in that response): 5.1 min on 16 vCPUs (AMD EPYC).", "Together these used 84 vCPU-minutes."]}}